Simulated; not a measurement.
{"formula": "Cs3Pb2P7O21", "space_group": "P-1", "property": "Bader charges", "method": {"name": "r²SCAN, with Bader's analysis of the density", "program": "our DFT code", "known_error": "In our tests on over 100 crystals, our DFT code's and VASP's mean charges of an element differed by 0.01 e in the median, and by about 0.3 e at most, in perchlorates, where our DFT code's match a calculation with all the electrons."}, "notes": ["Sites are numbered by element in the order of the structure's list, and are given only where an element's atoms differ by 0.05 e or more.", "A Bader charge is not an oxidation state: in a salt it's usually smaller, and in an alloy it also counts how the atoms share the space.", "Our own script averages the atoms' charges, and gives any maximum of the density on a bond between two like atoms of a non-metal or metalloid to those atoms.", "The values leave out spin–orbit coupling.", "The remaining notes are on the crystal's structure and ground state.", "The gap in r²SCAN is typically 20 to 30% too narrow, by our tests.", "With spin–orbit coupling a gap in r²SCAN is usually too narrow, so it needn't be nearer the real one than the gap without."], "caution": "The crystal's structure or ground state is in some doubt; see the notes after the results.", "structure": {"cell": {"a": 6.805, "b": 7.916, "c": 22.226, "alpha": 86.49, "beta": 83.11, "gamma": 65.88}, "sites": [["Cs", "2i", 0.128, 0.3144, 0.2355], ["Cs", "2i", 0.2475, 0.7902, 0.8881], ["Cs", "2i", 0.3011, 0.8021, 0.4211], ["Pb", "2i", 0.3937, 0.8302, 0.1146], ["Pb", "2i", 0.4145, 0.8109, 0.6244], ["P", "2i", 0.0135, 0.338, 0.9342], ["P", "2i", 0.0396, 0.5955, 0.5887], ["P", "2i", 0.0453, 0.8786, 0.2659], ["P", "2i", 0.195, 0.2549, 0.5177], ["P", "2i", 0.2745, 0.2723, 0.038], ["P", "2i", 0.3628, 0.1517, 0.7462], ["P", "2i", 0.4663, 0.5593, 0.2493], ["O", "2i", -0.0011, 0.2986, 0.4762], ["O", "2i", 0.0466, -0.0008, 0.6806], ["O", "2i", 0.0452, 0.8057, 0.0888], ["O", "2i", 0.0666, 0.3892, 0.5742], ["O", "2i", 0.0862, 0.269, 0.0016], ["O", "2i", 0.1061, 0.9574, 0.2077], ["O", "2i", 0.1049, 0.2255, 0.7461], ["O", "2i", 0.1599, 0.3226, 0.3687], ["O", "2i", 0.1747, 0.3989, 0.8995], ["O", "2i", 0.2122, 0.4885, 0.0484], ["O", "2i", 0.2485, 0.0628, 0.5411], ["O", "2i", 0.2497, 0.5879, 0.6045], ["O", "2i", 0.2492, 0.183, 0.0981], ["O", "2i", 0.2501, 0.7002, 0.2871], ["O", "2i", 0.3618, 0.3131, 0.4855], ["O", "2i", 0.3622, 0.3569, 0.7416], ["O", "2i", 0.43, 0.564, 0.1841], ["O", "2i", 0.4313, 0.0624, 0.8055], ["O", "2i", 0.461, 0.6252, 0.7204], ["O", "2i", 0.4764, 0.0496, 0.6895], ["O", "2i", 0.4901, 0.2018, 0.0021]], "relaxed_in": "r²SCAN", "starting_structure": "a measured one from the Crystallography Open Database"}, "values": {"mean_charges_e": {"Cs": 0.92, "Pb": 1.6, "P": 3.85, "O": -1.57}, "charges_of_unlike_sites_e": {"O1": -1.62, "O2": -1.54, "O3": -1.54, "O4": -1.61, "O5": -1.61, "O6": -1.55, "O7": -1.61, "O8": -1.55, "O9": -1.55, "O10": -1.61, "O11": -1.55, "O12": -1.54, "O13": -1.55, "O14": -1.61, "O15": -1.55, "O16": -1.61, "O17": -1.54, "O18": -1.54, "O19": -1.54, "O20": -1.55, "O21": -1.54}, "mean_basin_volumes_Å3": {"Cs": 36.6, "Pb": 22.2, "P": 3.0, "O": 17.3}}, "ground_state": {"method": "r²SCAN", "program": "our DFT code", "energy_above_hull_meV_per_atom": 0, "magnetic_order": "none"}, "notes_on_the_results": {"notes": ["The remaining notes are on the crystal's structure and ground state.", "The ground state's band edges weren't searched for again with spin–orbit coupling, so its gap with that may be too wide."]}, "run_times": {"this_property": ["Our DFT code, r²SCAN single point with Bader charges (66 atoms, 50 k-points): 92 s on 16 vCPUs (AMD EPYC)."]}}